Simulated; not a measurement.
{"formula": "CsTlPuSe3", "space_group": "P2_1/m", "property": "magnetic ordering temperature, exchange couplings and magnons", "method": {"name": "r²SCAN+rVV10 fit to collinear orders' energies, with a classical Monte Carlo", "program": "The DFT code and UppASD 6.0.2", "known_error": "Our tests had too few crystals with such spins to give its error."}, "notes": ["The couplings are from the energies of collinear orders, with the relaxed crystal held. 12 runs were made, in cells of up to 24 atoms. The k-meshes have 30 to 60 points.", "The Curie–Weiss temperature is much rougher than an ordering temperature, and can have the wrong sign where couplings compete.", "With the same couplings, quantum spins S would have mean-field and Curie–Weiss temperatures (S + 1)/S times as large as these classical ones.", "The remaining notes are on the crystal's structure and ground state.", "A partly filled 5f shell has several states in r²SCAN, and a calculation can end in one that is up to 0.1 eV per atom above the lowest, with another gap and another ranking of the magnetic orders.", "r²SCAN puts the filled 5f levels of plutonium too high and the empty ones too low, so the real gap may be much wider than r²SCAN's. The ground state leaves out spin–orbit coupling, which may narrow or close its gap.", "r²SCAN+rVV10 can choose the wrong magnetic order, or give one to a crystal that really has none."], "caution": "Some of these results are doubtful; see the notes after them.", "values": {"neel_temperature_K": null}, "structure": {"cell": {"a": 8.907, "b": 4.319, "c": 10.327, "beta": 96.81}, "sites": [["Cs", "2e", 0.089, 0.25, 0.1851], ["Tl", "2e", 0.7484, 0.25, 0.5075], ["Pu", "2e", 0.4142, 0.25, 0.8286], ["Se", "2e", 0.15, 0.25, 0.6681], ["Se", "2e", 0.4766, 0.25, 0.3098], ["Se", "2e", 0.6871, 0.25, 0.014]], "relaxed_in": "r²SCAN+rVV10", "starting_structure": "a calculated one from the Alexandria database"}, "ground_state": {"method": "r²SCAN+rVV10", "program": "dft", "energy_above_hull_meV_per_atom": 26, "magnetic_order": "antiferromagnetic"}, "notes_on_the_results": {"notes": ["The fit is too poor for any of the figures below to be given as a value. Such a misfit comes from couplings of more than two spins, from orbitals that are filled differently in different orders, or from longer couplings than could be fitted.", "They are fitted to E = −Σ J e·e over pairs of unit vectors, so a positive J favours parallel spins. There are 4 couplings, out to 8.8 Å, which take in those of longer bonds. Of the couplings, 3 are too small to tell from none, and taken as none. The fit has no separate term for 2 bonds within that reach, the shortest at 7.45 Å, so their couplings are either missing or taken in by others. The model lacks a coupling between spins two steps apart along a row of neighbours, at 8.6 Å, which no order in a merely doubled cell can show. The fit misses the energies by 27 meV per spin, where those energies span 120 meV per spin. The spins are Pu 4.0 μB, by the orders' net moments. Spin–orbit coupling is left out, and the functional describes the f moments of Pu badly, so what follows may be far from the truth.", "The chief couplings in meV, each with the first atom's number of such neighbours: Pu–Pu +26.0 (2 at 8.82 Å).", "All of one atom's couplings add up to: Pu +52.1 meV.", "In the model this order is stable against every small turn, so no spiral, canting or other order lies lower.", "In a classical Monte Carlo (UppASD) it orders at 4.5 K, against 201 K in mean field. Its couplings of over a twentieth of the strongest join the spins only into chains. The Monte Carlo's figure then rests on what little holds the order together, and on the shape of the sample that was simulated, so it isn't given as a value. Whether and where the real crystal orders would also depend on quantum fluctuations and on the anisotropy, which is left out. The Curie–Weiss temperature is +201 K for these classical spins.", "Magnons, by UppASD's linear spin-wave theory without anisotropy: their band is 52 meV wide, and the long waves depend too much on distant couplings to be settled.", "The remaining notes are on the crystal's structure and ground state.", "The ground state's moments on plutonium are the spins alone, without the orbital moments that spin–orbit coupling brings. The real moments on plutonium, and their order, may be quite different, or they may vanish."]}, "run_times": {"this_property": ["r²SCAN+rVV10 single point, 12 runs (spin-polarised): from 59 s (12 atoms, 60 k-points) to 10 min (24 atoms, 30 k-points) on 16 vCPUs (Intel Xeon), summing to 35 min.", "UppASD, classical Heisenberg Monte Carlo temperature scan with the model's ground state and spin waves (4 spins and 4 couplings per cell, supercells of some thousands of spins): 31 s on 16 vCPUs (AMD EPYC).", "Together these used 9.4 vCPU-hours."]}}